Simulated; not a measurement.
{"formula": "Ca2Pd5InGe2", "space_group": "P4/mbm", "property": "electric field gradients and quadrupole couplings", "method": {"name": "r²SCAN", "program": "dft", "known_error": "In our tests on 74 crystals, 83 quadrupole couplings of various elements lay typically 10% from the measured ones, and within 25% four times in five, though small ones can be far off."}, "notes": ["Spin–orbit coupling is left out, which can move the gradients at and beside In. In our tests it moved some heavy elements' by next to nothing, and Bi's in Bi₂Se₃ by over half."], "caution": "Some of these results are doubtful; see the notes after them.", "values": {"sites": null}, "structure": {"cell": {"a": 10.155, "c": 3.562}, "sites": [["Ca", "4g", 0.1744, 0.6744, 0], ["Pd", "2c", 0, 0.5, 0.5], ["Pd", "8j", 0.061, 0.2085, 0.5], ["In", "2a", 0, 0, 0], ["Ge", "4g", 0.3749, 0.8749, 0]], "relaxed_in": "r²SCAN", "starting_structure": "a calculated one from the Alexandria database"}, "ground_state": {"method": "r²SCAN", "program": "dft", "energy_above_hull_meV_per_atom": 71, "magnetic_order": "none"}, "notes_on_the_results": {"notes": ["The gradients are for atoms at rest. Vzz is the tensor's principal value of largest size, in 10²¹ V/m², and η its asymmetry. C_Q is the size of eQVzz/h, for ¹¹⁵In, which has spin 9/2 and Q = +772 mb (Stone, IAEA, INDC(NDS)-0833, 2021). A site's number counts its element's sites in the structure's order. None is given as a value, since a gradient at In didn't settle.", "The gradient at In didn't settle, since its Vzz of about +0.52 changes by 0.18 on a coarser mesh of k-points.", "Vzz at other sites: Ca +2.64 (with η = 0.98, so of unsure sign), Pd1 +3.71, Pd2 +3.59, Ge +0.87. Vzz at Ge is unsure, since it changes much with the k-points.", "At another element's site that isn't called unsure, a coarser mesh of k-points may change the gradient by up to a quarter, or by 0.04 × 10²¹ V/m² where it is small."]}, "run_times": {"this_property": ["r²SCAN single point with electric field gradients, 2 runs (20 atoms): 22 s (252 k-points) and 32 s (500 k-points) on 16 vCPUs (Intel Xeon)."]}}